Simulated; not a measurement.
{"formula": "Pd", "space_group": "Fm-3m", "property": "sound speeds, the Debye temperature, and rough estimates of the thermal conductivity", "method": {"name": "Christoffel's equation for sound, starting from the crystal as relaxed in optB86b-vdW", "program": "VASP 6.6.1", "run_in": "optB86b-vdW", "by_quantity": ["Debye temperature, longitudinal speed of sound, transverse speed of sound: optB86b-vdW, from the elastic constants"], "in_general": "The elastic constants, from strained cells in the ground state's own method, give the speeds and the Debye temperature. Cahill's model gives the conductivity of a glass, and Slack's formula a rough one for the crystal, with no scattering calculated and the anharmonicity guessed from Poisson's ratio. In our test on 51 measured crystals, with r²SCAN's elastic constants, Slack's was typically off by a factor of 2.6, either way. The ground state's own program gives the stresses. Our own scripts fit the elastic constants to them, and apply the published formulas."}, "values": {"longitudinal_sound_speed_of_a_polycrystal_in_km/s": 4.58, "shear_sound_speed_of_a_polycrystal_in_km/s": 2.02, "Debye_mean_of_the_sound_speeds_in_km/s": 2.25, "highest_sound_speed_in_any_direction_in_km/s": 4.87, "lowest_sound_speed_in_any_direction_in_km/s": 1.49, "acoustic_impedance_of_a_polycrystal_in_MRayl": 54.2, "Debye_temperature_from_the_elastic_constants_in_K": 273, "least_lattice_thermal_conductivity_at_300_K_by_Cahill's_model_in_W/(m_K)": 0.73, "lattice_thermal_conductivity_at_300_K_by_Slack's_formula_in_W/(m_K)": null}, "structure": {"cell": {"a": 3.909}, "sites": [["Pd", "4a", 0, 0, 0]], "relaxed_in": "optB86b-vdW", "starting_structure": "a measured one from the Crystallography Open Database"}, "notes_on_the_results": {"notes": ["Sound, from the elastic constants by VASP's optB86b-vdW: in a polycrystal 4.58 km/s lengthwise and 2.02 in shear, from a bulk modulus of 184 GPa, a shear modulus of 48.5 GPa and a density of 11.84 g/cm³. Its acoustic impedance is 54.2 MRayl.", "The three waves' speeds in km/s are 4.30, 2.48 and 2.48 along a. Over all directions they range from 1.49 to 4.87.", "Debye temperature: 273 K, from a mean speed of 2.25 km/s, which is over the single crystal's directions and weights the slowest waves most.", "Cahill's model gives 0.73 W/(m K) at 300 K for the conductivity that its lattice would have as a glass, which is roughly the least that it could have.", "In optB86b-vdW it is a metal, whose electrons carry and scatter heat, so Slack's estimate is left out."]}, "run_times": {"this_calculation": ["The learned potential PET-OMat, finite-difference Hessian to precondition DFT's relaxation, 3 runs (1 atom): 1 s each on 4 vCPUs, summing to 3 s.", "VASP, optB86b-vdW relaxation in a fixed cell for the elastic constants, 3 runs (1 atom, 29×29×29 k-mesh, spin-polarised, 1 step): 43 s to 6.7 min each on 16 vCPUs, summing to 11 min.", "Together these used 3.0 vCPU-hours."]}}